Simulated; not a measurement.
{"formula": "MgCu2Au8", "space_group": "C2/m", "property": "relaxed structure and formation energy", "method": {"name": "r²SCAN", "program": "dft", "known_error": "On alloys and other crystals with few anions or none in our tests, it missed measured formation enthalpies by 0.05 eV per atom and volumes by 1.5% on average. Its competing phases and elements may have used any of our builds. Put on one zero, their energies agreed within 0.13 meV per atom in nine of ten, but about one magnetic run in fifty ended in another state."}, "notes": ["A learned potential took the relaxation's first steps, and DFT finished it. No distortion of lower symmetry was looked for, except any that an order of spins or orbitals brings, so the crystal may be unstable against one.", "The values with spin–orbit coupling rest on a further run, with no atom moved. All the others leave it out.", "The hull is built from a list of measured and predicted phases of these elements, in the same method. Most of those were relaxed by a learned potential and then loosely by DFT, which in a few left the potential's cell as it was.", "In our tests the cohesive energies of 22 transition metals missed by 0.4 eV per atom on average, and a compound carries its elements' errors in proportion.", "The states at the Fermi level are averaged over about 0.1 eV.", "A label such as Au1 counts that element's sites, in the structure's order.", "The formation energy is relative to hcp Mg, fcc Cu and fcc Au.", "Our list of phases has no other structure of this formula, so none was compared."], "values": {"formation_energy_eV_per_atom": -0.163, "energy_above_hull_meV_per_atom": 13, "cohesive_energy_eV_per_atom": 3.52, "band_gap_eV": 0.0, "states_at_fermi_level_per_eV_per_atom": 0.28, "unenhanced_sommerfeld_coefficient_mJ_per_K2_per_mol_of_atoms": 0.67, "density_g_per_cm3": 15.87, "volume_Å3_per_atom": 16.42, "magnetic_order": "none", "formation_energy_with_spin_orbit_eV_per_atom": -0.17, "band_gap_with_spin_orbit_eV": 0.0, "states_at_fermi_level_with_spin_orbit_per_eV_per_atom": 0.29, "dimensions_of_bonding": 3, "is_polar": false, "nearest_neighbours_Å": {"Cu–Au": 2.69, "Mg–Au": 2.78}, "neighbours": {"Mg": "12 Au at 2.78 to 2.92 Å [cuboctahedron]", "Cu": "10 Au at 2.69 to 2.97 Å and 2 Cu at 2.97 Å [cuboctahedron]", "Au1": "3 Cu (2 at 2.70 and 1 at 2.75 Å), 8 Au at 2.83 to 3.13 Å and 1 Mg at 2.89 Å", "Au2": "3 Cu (1 at 2.74 and 2 at 2.97 Å), 1 Mg at 2.78 Å and 8 Au at 2.80 to 2.90 Å [cuboctahedron]", "Au3": "3 Cu (1 at 2.69 and 2 at 2.74 Å), 7 Au at 2.83 to 2.96 Å and 2 Mg at 2.91 Å [cuboctahedron]", "Au4": "1 Cu at 2.79 Å, 9 Au at 2.82 to 2.97 Å and 2 Mg at 2.92 Å [cuboctahedron]"}, "shortest_distances_of_other_pairs_Å": {"Mg–Cu": 3.89}, "lowest_mixture_of_other_formulas": [{"formula": "CuAu2", "space_group": "I4/mmm", "share_of_atoms": 0.545, "formation_energy_eV_per_atom": -0.046, "structure_is_from": "Alexandria"}, {"formula": "Mg2Au9", "space_group": "C2/m", "share_of_atoms": 0.286, "formation_energy_eV_per_atom": -0.304, "structure_is_by_analogy": true}, {"formula": "Mg3Au10", "space_group": "P6_3/m", "share_of_atoms": 0.169, "formation_energy_eV_per_atom": -0.382, "structure_is_by_analogy": true}], "energy_above_that_mixture_meV_per_atom": 13}, "structure": {"cell": {"a": 14.272, "b": 4.101, "c": 6.516, "beta": 108.7}, "sites": [["Mg", "2a", 0, 0, 0], ["Cu", "4i", 0.2757, 0, 0.3622], ["Au", "4i", 0.1026, 0, 0.461], ["Au", "4i", 0.1809, 0, 0.9247], ["Au", "4i", 0.3552, 0, 0.7958], ["Au", "4i", 0.4539, 0, 0.271]], "relaxed_in": "r²SCAN", "before_relaxation": {"source": "a calculated one from the Alexandria database", "space_group": "C2/m", "cell": {"a": 14.473, "b": 4.129, "c": 6.606, "beta": 108.4}, "sites": [["Mg", "2a", 0, 0, 0], ["Cu", "4i", 0.2756, 0, 0.3631], ["Au", "4i", 0.1018, 0, 0.4607], ["Au", "4i", 0.1811, 0, 0.9231], ["Au", "4i", 0.3558, 0, 0.7974], ["Au", "4i", 0.4538, 0, 0.2706]]}}, "notes_on_the_results": {"notes": ["The relaxed crystal is itself among the listed phases, one from Alexandria.", "No lower state came from starting with parallel or opposed spins."]}, "run_times": {"relaxation_and_ground_state": ["The learned potential PET-MAD, first guess at the structure, which DFT may not use (11 atoms): 12 s on 4 vCPUs (AMD EPYC).", "r²SCAN single point, 4 runs (11 atoms): from 17 s to 20 s (both of those: 200 k-points, light settings) on 4 vCPUs (AMD EPYC), summing to 75 s.", "r²SCAN single point, 9 runs: from 9 s (11 atoms, 200 k-points, spin-polarised, light settings) to 33 s (22 atoms, 96 k-points, spin-polarised, light settings) on 16 vCPUs (AMD EPYC), summing to 3.1 min.", "r²SCAN relaxation, 2 runs (11 atoms): 21 s (225 k-points, 7 steps) and 33 s (540 k-points, 8 steps) on 16 vCPUs (AMD EPYC).", "r²SCAN single point with band energies (11 atoms, 270 k-points, bands at 366 k-points): 21 s on 16 vCPUs (AMD EPYC).", "r²SCAN single point with density of states (11 atoms, 135 k-points, 1,080-point k-mesh for the density of states): 14 s on 16 vCPUs (AMD EPYC).", "r²SCAN+SOC single point with density of states (11 atoms, 135 k-points, 1,080-point k-mesh for the density of states): 69 s on 16 vCPUs (AMD EPYC).", "Together these used 97 vCPU-minutes."]}}